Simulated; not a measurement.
{"formula": "EuB3O6", "space_group": "C2/c", "property": "magnetic ordering temperature, exchange couplings and magnons", "method": {"name": "r²SCAN+U (U = 5.4 eV on Eu) linear response, with a classical Monte Carlo", "program": "The DFT code and UppASD 6.0.2", "known_error": "Our tests had too few crystals with such spins to give its error."}, "notes": ["These values belong to the calculated collinear order, which may well not be the real one, and another order would have others.", "The spins are turned slightly, with all the electrons free to relax, and the energy is mapped on E = −Σ J e·e over pairs of unit vectors, so a positive J favours parallel spins.", "The response is on a k-mesh of 100 points, with 212 empty bands and a smearing of 0.05 eV.", "The Curie–Weiss temperature is much rougher than an ordering temperature, and can have the wrong sign where couplings compete.", "With the same couplings, quantum spins S would have mean-field and Curie–Weiss temperatures (S + 1)/S times as large as these classical ones.", "The model leaves out the spins' dipolar energy, which matters where they order at a few kelvin.", "With a U the couplings and magnons may still be too strong. Classical spins order too low, which can hide that in the temperature.", "The remaining notes are on the crystal's structure and ground state.", "r²SCAN puts Eu's filled 4f levels too high, which narrows the gap of a compound of divalent Eu or closes it, and its volume can be 5% too small. It also binds trivalent Eu too weakly, by about 0.6 eV for each Eu atom beyond its usual error, in our test against measurement.", "Beside the open 4f shell of trivalent Ce, Eu or Yb, the gap in r²SCAN usually opens at the 4f levels, and was 4 to 8 times too narrow in our tests on five oxides.", "r²SCAN can choose the wrong magnetic order, or give one to a crystal that really has none."], "caution": "Some of these results are doubtful; see the notes after them.", "structure": {"cell": {"a": 9.807, "b": 8.146, "c": 6.275, "beta": 126.86}, "sites": [["Eu", "4e", 0, 0.2147, 0.25], ["B", "4e", 0, 0.7717, 0.25], ["B", "8f", 0.2326, 0.4339, 0.0935], ["O", "8f", 0.1005, 0.323, 0.9946], ["O", "8f", 0.1027, 0.1219, 0.7062], ["O", "8f", 0.2146, 0.4102, 0.5159]], "relaxed_in": "r²SCAN", "starting_structure": "a measured one from the Crystallography Open Database"}, "values": {"curie_temperature_K": null}, "ground_state": {"method": "r²SCAN", "program": "dft", "energy_above_hull_meV_per_atom": 19, "magnetic_order": "ferromagnetic", "kind_of_order_is_decided_in_this_method": false}, "notes_on_the_results": {"notes": ["None of the figures below is given as a value, since its Eu has the moment of the trivalent ion, whose real orbital moment cancels its spin, so that the real crystal may lack the model's spins on Eu.", "In this calculation it is an insulator. Its spins are Eu 6.00 μB, with what they induce around them.", "The chief couplings in meV, each with the first atom's number of such neighbours: Eu–Eu −0.04 (2 at 3.97 Å), +0.03 (2 at 4.70 Å), +0.01 (2 at 5.61 Å).", "All of one atom's couplings add up to: Eu +0.05 meV. The model fades them out between 7 and 14 Å, and each sum is of the faded ones, though the chief couplings are given whole. Couplings that aren't listed change these sums markedly.", "Cooled in UppASD, the model ends in another collinear order, 0.05 meV per spin below this order. That gain is 66.1% of the cooled state's energy. In that state the Eu–Eu pairs at 3.97 Å that are parallel in this order have a mean cosine of −1.00, and the Eu–Eu pairs at 6.37 Å that are parallel in this order have a mean cosine of −1.00.", "In a classical Monte Carlo (UppASD) the cooled state orders at 0.34 K, against 0.54 K in mean field. That state isn't the collinear order that was calculated. Couplings from small turns may not hold so far from the calculated order, so they suggest only that turning some spins would lower it. The Curie–Weiss temperature is +0.18 K.", "In our tests this response put near neighbours' couplings up to about 4 meV too far in favour of the order that it started from. With couplings as weak as these, that can decide whether the order is stable, and raise its temperature and its magnons' energies and speeds.", "The remaining notes are on the crystal's structure and ground state.", "Its Eu has a moment of about 6 μB, which marks it as trivalent, or nearly so. The real trivalent ion has no moment in its ground state, since its orbital moment, which is left out here, cancels its spin. r²SCAN also puts its one empty majority-spin 4f level at or just above the Fermi level, which closes any real gap or makes it far too narrow.", "The magnetic order is undecided, since the lowest states are too close to rank with confidence."]}, "run_times": {"this_property": ["r²SCAN+U single point (20 atoms, 80 k-points, spin-polarised, light settings): 8 s on 16 vCPUs (AMD EPYC).", "r²SCAN+U single point with exchange couplings (20 atoms, 100 k-points, spin-polarised): 3.7 min on 16 vCPUs (AMD EPYC).", "UppASD, classical Heisenberg Monte Carlo temperature scan with the model's ground state (2 spins and 116 couplings per cell, supercells of some thousands of spins): 27 s on 16 vCPUs (Intel Xeon).", "Together these used 68 vCPU-minutes."]}}